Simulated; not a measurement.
{"formula": "Cu2SnV3(PO4)6", "space_group": "P1", "property": "band gap and magnetic moments under pressure", "method": {"name": "r²SCAN+U (U = 1 eV on V), from cells of slightly less and more volume with the shape and atoms relaxed, at 0 K", "program": "dft", "known_error": "In our tests of r²SCAN on nine mostly stiff crystals without moments, the gap's dE/d ln V was on average 1.0 eV from the measured one and its dE/dP 7 meV per GPa, though a soft crystal's error per GPa can be many times that, and those tests say nothing of a magnet's slopes."}, "notes": ["The slopes leave out spin–orbit coupling, which can change them.", "The remaining notes are on the crystal's structure and ground state.", "r²SCAN binds monovalent Cu in oxides too weakly against divalent Cu and the metal, by about 0.1 eV for each Cu atom in our test against measurement. So it makes Cu₂O unstable against CuO and Cu, though the real one is stable.", "r²SCAN+U can choose the wrong magnetic order, or give one to a crystal that really has none.", "With a U, an order of the d orbitals can distort a crystal far more than it really does."], "caution": "Some of these results are doubtful; see the notes after them.", "structure": {"cell": {"a": 8.495, "b": 8.547, "c": 8.558, "alpha": 60.25, "beta": 60.85, "gamma": 60.32}, "sites": [["Cu", "1a", 0, 0, 0], ["Cu", "1a", 0.4649, 0.5187, 0.4024], ["Sn", "1a", 0.9018, 0.381, 0.2484], ["V", "1a", 0.0472, 0.6644, 0.5359], ["V", "1a", 0.4003, 0.8773, 0.744], ["V", "1a", 0.558, 0.1617, 0.024], ["P", "1a", 0.2265, 0.2691, 0.8479], ["P", "1a", 0.2351, 0.5584, 0.1439], ["P", "1a", 0.2364, 0.9752, 0.4257], ["P", "1a", 0.7159, 0.4855, 0.6423], ["P", "1a", 0.7204, 0.0622, 0.3549], ["P", "1a", 0.7252, 0.7754, 0.9245], ["O", "1a", 0.043, 0.3169, 0.0095], ["O", "1a", 0.0454, 0.5379, 0.195], ["O", "1a", 0.0472, 0.1345, 0.4059], ["O", "1a", 0.2167, 0.1016, 0.8306], ["O", "1a", 0.225, 0.7567, 0.983], ["O", "1a", 0.2299, 0.4352, 0.6599], ["O", "1a", 0.2397, 0.9474, 0.6167], ["O", "1a", 0.2423, 0.7836, 0.4436], ["O", "1a", 0.2437, 0.5718, 0.313], ["O", "1a", 0.4067, 0.2127, 0.8854], ["O", "1a", 0.4077, 0.0232, 0.2605], ["O", "1a", 0.4084, 0.3979, 0.0839], ["O", "1a", 0.534, 0.6425, 0.7027], ["O", "1a", 0.5421, 0.0213, 0.5073], ["O", "1a", 0.5492, 0.8338, 0.8728], ["O", "1a", 0.6967, 0.4751, 0.4742], ["O", "1a", 0.7007, 0.2594, 0.3395], ["O", "1a", 0.7093, 0.6065, 0.1138], ["O", "1a", 0.7243, 0.2942, 0.8052], ["O", "1a", 0.7256, 0.9362, 0.9556], ["O", "1a", 0.7378, 0.0823, 0.1551], ["O", "1a", 0.8962, 0.526, 0.579], ["O", "1a", 0.9062, 0.9087, 0.3853], ["O", "1a", 0.9086, 0.7182, 0.7685]], "relaxed_in": "r²SCAN+U (U = 1 eV on V)", "starting_structure": "a calculated one from the Materials Project"}, "values": {"gap_slope_with_pressure_meV_per_GPa": null, "gap_slope_with_log_volume_eV": null, "least_direct_gap_slope_with_log_volume_eV": null, "log_moment_slope_with_log_volume": null, "hydrostatic_bulk_modulus_GPa": null}, "ground_state": {"method": "r²SCAN+U", "program": "dft", "energy_above_hull_meV_per_atom": 29, "band_gap_eV": 0.05, "band_gap_with_spin_orbit_eV": 0.05, "magnetic_order": "ferrimagnetic"}, "notes_on_the_results": {"notes": ["Under pressure the cell has a strain that costs next to nothing, so no slope is given.", "Its elastic constants didn't settle whether the structure is mechanically stable, and these results are for it with its symmetry kept.", "The remaining notes are on the crystal's structure and ground state.", "The crystal's relaxation moved far from the starting structure.", "The crystal's relaxation began in space group R3 with 36 atoms in the primitive cell, and didn't keep that symmetry.", "The ground state's band edges weren't searched for again with spin–orbit coupling, so its gap with that may be too wide.", "The crystal has moments on Cu, which has no U, and in our tests on such compounds so narrow a gap in r²SCAN+U was typically a seventh of HSE06's."]}, "run_times": {"this_property": ["r²SCAN+U relaxation in a fixed cell, 7 runs (36 atoms, 6×6×6 k-mesh, spin-polarised): from 11 min (12 steps) to 33 min (19 steps) on 16 vCPUs (AMD EPYC), summing to 2.3 h."]}}